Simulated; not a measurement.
{"formula": "Rb2LiVI6", "space_group": "C2/m", "property": "magnetic ordering temperature, exchange couplings and magnons", "method": {"name": "r²SCAN+U+rVV10 (U = 1 eV on V) fit to collinear orders' energies, with a classical Monte Carlo", "program": "The DFT code and UppASD 6.0.2", "known_error": "On oxides and fluorides with a U it was mostly too low, and came within a quarter of the measured ordering temperature for 7 of 9 in our first test but only 1 of 11 in a second, where it gave 0.1 to 2 times the measured one, and it was far too high for a ferromagnetic iodide."}, "notes": ["These values belong to the calculated collinear order, which may well not be the real one, and another order would have others.", "The couplings are from the energies of collinear orders, with the relaxed crystal held. 14 runs were made, in cells of up to 40 atoms. The k-meshes have 16 to 36 points.", "The magnons are from linear spin-wave theory without anisotropy.", "The Curie–Weiss temperature is much rougher than an ordering temperature, and can have the wrong sign where couplings compete.", "A coupling's neighbours are the number of such pairs that an atom of its first site has, on average.", "With the same couplings, quantum spins S would have mean-field and Curie–Weiss temperatures (S + 1)/S times as large as these classical ones.", "With a U the couplings and magnons may still be too strong. Classical spins order too low, which can hide that in the temperature.", "The values leave out spin–orbit coupling.", "The remaining notes are on the crystal's structure and ground state.", "In our tests on five chlorides and bromides, the gap in r²SCAN with a U was up to 1.5 eV too narrow.", "With spin–orbit coupling a gap in r²SCAN+U+rVV10 is usually too narrow, so it needn't be nearer the real one than the gap without.", "r²SCAN+U+rVV10 can choose the wrong magnetic order, or give one to a crystal that really has none."], "caution": "The crystal's structure or ground state is in some doubt; see the notes after the results.", "values": {"neel_temperature_K": 2.2, "mean_field_temperature_K": 3.4, "curie_weiss_temperature_K": 0.7, "model_keeps_the_order": true, "magnon_bandwidth_meV": 1.9, "fastest_magnon_speed_km_per_s": 0.57, "slowest_magnon_speed_km_per_s": 0.1, "mean_spins_with_what_they_induce_μB": {"V": 2.0}, "chief_couplings": [{"pair": "V–V", "distance_Å": 7.95, "neighbours": 4, "spins": "parallel", "J_meV": 0.19}, {"pair": "V–V", "distance_Å": 8.01, "neighbours": 2, "spins": "parallel", "J_meV": -0.12}, {"pair": "V–V", "distance_Å": 8.06, "neighbours": 4, "spins": "opposed", "J_meV": -0.07}, {"pair": "V–V", "distance_Å": 8.26, "neighbours": 2, "spins": "opposed", "J_meV": -0.03}]}, "structure": {"cell": {"a": 13.736, "b": 8.005, "c": 8.257, "beta": 125.86}, "sites": [["Rb", "4i", 0.2514, 0, 0.7513], ["Li", "2a", 0, 0, 0], ["V", "2d", 0, 0.5, 0.5], ["I", "4i", 0.255, 0, 0.1895], ["I", "8j", 0.0357, 0.2553, 0.2994]], "relaxed_in": "r²SCAN+U+rVV10 (U = 1 eV on V)", "starting_structure": "a calculated one from the Alexandria database"}, "ground_state": {"method": "r²SCAN+U+rVV10", "program": "dft", "energy_above_hull_meV_per_atom": 36, "magnetic_order": "antiferromagnetic", "kind_of_order_is_decided_in_this_method": false}, "notes_on_the_results": {"notes": ["They are fitted to E = −Σ J e·e over pairs of unit vectors, so a positive J favours parallel spins. There are 4 couplings, out to 8.3 Å, which take in those of longer bonds. The fit misses the energies by 0.01 meV per spin, where those energies span 1.1 meV per spin.", "All of one atom's couplings add up to: V +0.88 meV. In such a sum each counts as positive where it favours this order. In the model, parallel spins lie 0.35 meV per spin above this order, with the structure held.", "In the model this order is stable against every small turn, so no spiral, canting or other order lies lower.", "The remaining notes are on the crystal's structure and ground state.", "The magnetic order is undecided, since the lowest states are too close to rank with confidence. The spins lie 7.9 Å or more apart and hardly couple, so they would be paramagnetic at all but the lowest temperatures.", "The ground state's band edges weren't searched for again with spin–orbit coupling, so its gap with that may be too wide."]}, "run_times": {"this_property": ["r²SCAN+U+rVV10 single point, 14 runs (spin-polarised): from 17 s (20 atoms, 36 k-points) to 91 s (40 atoms, 16 k-points) on 16 vCPUs, summing to 9.8 min.", "UppASD, classical Heisenberg Monte Carlo temperature scan with the model's ground state and spin waves (2 spins and 12 couplings per cell, supercells of some thousands of spins): 16 s on 16 vCPUs (Intel Xeon).", "Together these used 2.7 vCPU-hours."]}}